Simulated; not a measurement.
{"defect": "a vacancy of O", "place": "1.1 Å into the amorphous Al₂SiO₅ from interface 2, the N face, (000-1), of GaN under Al₂SiO₅", "stack": "Al₂SiO₅ on GaN(0001)", "series": ["the O vacancy in a stack of Al₂SiO₅ on GaN(0001), by its depth at interface 2, the N face, (000-1), of GaN under Al₂SiO₅"], "model": "The clean cell has 275 atoms and is 11.5 × 11.5 Å in the plane. It repeats 13 Å of GaN and 11 Å of amorphous Al₂SiO₅, with no vacuum. The cell is a periodic stack of 13 Å of GaN(0001), at its own r²SCAN lattice in the plane, and 11 Å of amorphous Al₂SiO₅, of about 2.8 g/cm³. The channel's two faces have 14 Ga–O, 7 N–Al, 5 N–Si, 3 N–H and 1 Ga–H bonds. The film has just enough oxygen to close every shell. The learned potentials NEP89 and PET-MAD melted the film and cooled it over about 110 ps, with restraints that kept the faces' chosen bonds, the layers and a small dipole, and kept it from crystallising. It was chosen from several such quenches for a clean gap and a weak field in the channel, in r²SCAN. r²SCAN made and undid 12 defects in it, to let it settle, and relaxed its atoms and its period. A real interface has many local structures, and this is only one model.", "method": "Plane-wave PAW DFT in our DFT code, with waves that fade out about a cutoff of 510 eV and end at 561, the one k-point (¼, ¼, ¼) and 0.01 eV of Gaussian smearing. The meta-GGA r²SCAN and the screened hybrid HSE06 each relaxed all the atoms, at a fixed lattice. The learned potential PET-MAD, which knows no charge, relaxed 48 starts near this site and proposed 12 forms. Rough neutral single points, and then the relaxed states' orbitals, suggested which charges could be stable with the Fermi level between about -0.9 and 4.8 eV on HSE06's scale below. No charge past ±4 was tried, nor past ±2 in a cell that differs from the clean one only by an O atom or an added H. r²SCAN relaxed the likeliest forms, and some that were built by rule, with the charge +2, +1, 0 or −1. In each charge that it held, it also relaxed any new form among the lowest two that another learned potential found from those forms and 32 or more distortions. That search had two rounds, whose starts and forms are counted together, repeats included. The second had more and other distortions, and handed up to twice as many forms to r²SCAN. HSE06 relaxed the lowest of them and further starts, with the charge +2, +1 or 0. Each charge's lowest state was then solved again, in every functional, with a free spin and a search for lower electronic states. A charge counts only if it stays at the defect. Its periodic images are removed by this study's own solution of Komsa and Pasquarello's model, with a Gaussian charge and a fitted dipole between layers of calculated permittivity, lined up at the far atoms. As a check, HSE06 relaxed each state again in a cell of twice the area, without that search. A layer's band edges are calculated apart, in the same functional on a k-mesh, and lined up by the potential at its inner atoms. They are the bulk material's, and lack a thin layer's confinement, though a monolayer's are those of the lone sheet. A crystal's have r²SCAN's shift from spin–orbit coupling, which nothing else has, and a glass's lie in the tails of its bands. No energy has vibrations or temperature.", "known_errors": "Against 10 measured levels of dangling bonds at Si and SiC under SiO₂, HSE06 was 0.58 eV off on average (28% of the gap). That failed our check, as it did no better between like cases than predicting no change. On Si its +1/0 levels were on average 0.31 eV too low (28%), and its 0/−1 levels 0.13 eV too high (12%). On SiC those of a C adatom over a second-layer C, which may not be the measured centre, were 2.01 eV too high (62%). On the hollow site, which was tried afterwards, its +1/0 level was 0.43 eV too low (13%), and its 0/−1 level 0.92 eV too high (28%). Against 46 measured levels of main-group defects in bulk crystals, placed in the middle of such stacks' channels, HSE06 gave a value for 43, and was 0.13 eV off on average (7% of the gap). That missed our marks, but beat predicting no change between like cases. Against 24 measured levels of transition metals placed likewise, HSE06 was 0.18 eV off on average (13% of the gap). That passed our check. Against 9 measured levels in insulators, which are less surely assigned, HSE06 gave a value for 7, and was 0.54 eV off on average (8% of the insulator's calculated gap), mostly too low. That missed our marks, but beat predicting no change between like cases. Against 36 measured valence offsets at insulators, HSE06 was 0.73 eV off on average (36% of their size), mostly too low. That missed our marks, but beat predicting no change between like cases. HSE06's isotropic hyperfine couplings were a median of 22% from 9 measured ones. That missed our marks, but beat predicting no change between like cases. A 4×4 k-mesh moved r²SCAN's formation energies of seven defects by up to 0.03 eV (about 1%) in a stack on Si that is 12 Å wide, and a Si vacancy's by 0.18 eV (about 5%) in one of 11 Å. The search for forms had one round unless the method says two, and it can miss a lower one, above all in a glass. After one round, a harder search put some charge over 0.1 eV lower in r²SCAN in 18 of 70 random defects, by 0.55 eV on average (19% of those formation energies) and up to 1.3. After two, a third round did so in 8 of 50 others, by 0.47 eV on average (23% of those formation energies) and up to 1.0. A state with fewer than two unpaired electrons had our DFT code's light search for lower electronic states, and its standard one lowered none of 180 such states. In 139 defects, VASP's r²SCAN levels on the same structures differed by 0.02 eV on average (0.8% of the first layer's HSE06 gap).", "notes": ["No vacancy was annealed. An ionic glass can close up around an ionised one, so charge +2 may reach lower forms, which would raise its levels. In two bulk cells of amorphous IGZO, anneals gained 0.5 to 0.9 eV, though much of that may have been the glass's own ageing.", "The defect may have further levels in its own layer's wider gap, since a charge whose orbital lies in the bands of GaN can't be kept on it here.", "In the cell of twice the area, the stack rearranged far from the defect in charge +2, so that gives no check."], "conventions": "Edges, levels and orbitals count from each functional's own valence edge of GaN, where that layer comes nearest to the defect. A formation energy has the Fermi level there, and exchanges atoms with O₂ molecules. Atoms keep their numbers in the clean stack. The near atoms' places count from the defect's centre, with z across the layers. Each is at its periodic image nearest that, so a bond may cross the cell's edge. An IAO charge is an atom's charge in our DFT code's intrinsic atomic orbitals. A distortion includes any shift of whole layers against each other, which so small a cell can exaggerate.", "the_site_in_the_clean_stack_in_HSE06": {"atoms": [{"atom": "O273", "bonds_angstrom": ["Si 1.668", "Al 1.805", "Al 1.842"], "bond_angles_degrees": [98.9, 118.8, 142.3], "iao_charge": -0.89}], "distances_between_its_neighbours_angstrom": [2.77, 3.02, 3.29]}, "band_edges_eV": {"HSE06": {"GaN": {"valence": 0.0, "conduction": 3.21}, "amorphous Al₂SiO₅": {"valence": -0.93, "conduction": 4.78}}, "HISS": {"GaN": {"valence": 0.0, "conduction": 4.06}, "amorphous Al₂SiO₅": {"valence": -1.18, "conduction": 5.58}}, "TASK": {"GaN": {"valence": 0.0, "conduction": 3.11}, "amorphous Al₂SiO₅": {"valence": -0.75, "conduction": 5.77}}, "r²SCAN": {"GaN": {"valence": 0.0, "conduction": 2.36}, "amorphous Al₂SiO₅": {"valence": -0.69, "conduction": 3.92}}, "G₀W₀ from HSE06, in the bulk crystal, on HSE06's scale, with no like correction to the defect's levels": {"known_error": "G₀W₀'s edges aren't shown to be better than the hybrids'. It has no vertex terms or vibrations, its gap of Si is 1.41 eV, or 26% over the 1.12 measured at room temperature, and a start from r²SCAN made seven crystals' gaps 6 to 15% narrower.", "GaN": {"valence": -0.8, "conduction": 3.11}}}, "lowest held charges as the Fermi level rises through the gap of GaN": {"HSE06": ["+2", "0"], "HISS": ["+2", "0"], "TASK": ["+2", "0"], "r²SCAN": ["+2", "0"]}, "charge_transition_levels": [{"charges": "+2/+1", "eV": {"HSE06": 3.07, "HISS": 3.5, "TASK": 2.81, "r²SCAN": 2.43}, "against GaN": {"in the gap": ["HSE06", "HISS", "TASK"], "over the conduction edge": ["r²SCAN"]}, "in_HSE06": {"both_charges_can_be_the_lowest": false, "note": "The two charges differ in their bonds, so the distortion and any relaxation energy include that rebonding, which may have a barrier.", "from the edges of GaN, eV": {"over_valence": 3.07, "under_conduction": 0.14}, "from the edges of amorphous Al₂SiO₅, eV": {"over_valence": 4.0, "under_conduction": 1.71}, "at the fixed atoms of charge +1": {"vertical_level_eV": 1.34, "relaxation_energy_eV": 1.73}}}, {"charges": "+2/0", "eV": {"HSE06": 2.45, "HISS": 2.85, "TASK": 2.05, "r²SCAN": 1.85}, "against GaN": {"in the gap": ["HSE06", "HISS", "TASK", "r²SCAN"]}, "in_HSE06": {"both_charges_can_be_the_lowest": true, "note": "The two charges differ in their bonds, so the distortion and any relaxation energy include that rebonding, which may have a barrier.", "from the edges of GaN, eV": {"over_valence": 2.45, "under_conduction": 0.76}, "from the edges of amorphous Al₂SiO₅, eV": {"over_valence": 3.38, "under_conduction": 2.33}}}, {"charges": "+1/0", "eV": {"HSE06": 1.83, "HISS": 2.19, "TASK": 1.3, "r²SCAN": 1.28}, "against GaN": {"in the gap": ["HSE06", "HISS", "TASK", "r²SCAN"]}, "in_HSE06": {"both_charges_can_be_the_lowest": false, "mass_weighted_distortion_angstrom_root_u": 5.1, "note": "The two charges differ in their bonds, so the distortion and any relaxation energy include that rebonding, which may have a barrier.", "from the edges of GaN, eV": {"over_valence": 1.83, "under_conduction": 1.39}, "from the edges of amorphous Al₂SiO₅, eV": {"over_valence": 2.76, "under_conduction": 2.96}, "at the fixed atoms of charge 0": {"vertical_level_eV": 0.22, "relaxation_energy_eV": 1.61}, "eV in a cell of twice the area": 1.86}}], "U = E(q+1) + E(q−1) − 2E(q), in eV, by q": {"+1": {"HSE06": -1.25, "HISS": -1.31, "TASK": -1.51, "r²SCAN": -1.15}}, "charge_states": [{"charge": "+2", "formation_energy_eV": {"HSE06": 0.59, "HISS": 0.28, "r²SCAN": 1.99}, "in_HSE06": {"net_spin_moment_mu_B": 0, "atoms": [{"atom": "Si269", "bonds_angstrom": {"O180": 1.576, "O210": 1.618, "O239": 1.717, "N4": 1.778}, "bond_angles_degrees": [91.5, 103.9, 105.5, 107.6, 109.3, 131.5], "iao_charge": 1.69, "iao_charge_in_the_clean_stack": 1.7}, {"atom": "Al177", "bonds_angstrom": {"O264": 1.733, "O242": 1.776, "O190": 1.865, "N8": 1.931}, "bond_angles_degrees": [96.0, 96.3, 97.3, 98.0, 136.2, 142.4], "iao_charge": 1.27, "iao_charge_in_the_clean_stack": 1.27}, {"atom": "Al220", "bonds_angstrom": {"O204": 1.754, "O186": 1.77, "N9": 1.948, "O242": 2.016, "O236": 2.048}, "iao_charge": 1.27, "iao_charge_in_the_clean_stack": 1.25}, {"atom": "Al178", "bonds_angstrom": {"O219": 1.762, "O218": 1.809, "O216": 1.861, "O185": 1.903}, "bond_angles_degrees": [87.0, 99.2, 100.2, 113.2, 118.3, 134.8], "iao_charge": 1.37, "iao_charge_in_the_clean_stack": 1.35}, {"atom": "O241", "bonds_angstrom": {"Si209": 1.623, "Al176": 1.757}, "bond_angles_degrees": [116.1], "iao_charge": -0.91, "iao_charge_in_the_clean_stack": -0.88}, {"atom": "O219", "bonds_angstrom": {"Al261": 1.686, "Al178": 1.762}, "bond_angles_degrees": [134.2], "iao_charge": -0.92, "iao_charge_in_the_clean_stack": -0.91}, {"atom": "Al222", "bonds_angstrom": {"O263": 1.773, "O248": 1.816, "O267": 1.829, "O216": 1.889}, "bond_angles_degrees": [90.9, 99.6, 99.9, 103.9, 114.3, 143.1], "iao_charge": 1.37, "iao_charge_in_the_clean_stack": 1.36}], "distances_across_the_defect_angstrom": {"Al177–Al220": 3.24, "Si269–Al220": 3.7, "Si269–Al177": 4.03}, "new_bonds_angstrom": {"O191–Si205": 1.9, "Al231–O256": 2.16}, "broken_bonds_angstrom": {"Al178–O241": 2.46, "O219–Al222": 2.59}, "largest_move_of_a_host_atom_angstrom": {"within 5 Å": 0.5, "beyond": 0.49}, "included_correction_for_periodic_images_eV": 0.53, "near_atoms_angstrom": {"O180": [-1.52, 0.26, -1.28], "Al177": [1.91, -0.93, -0.01], "Si269": [-2.09, -0.42, 0.03], "Al220": [0.66, 2.06, -0.01], "O242": [2.24, 0.81, -0.1], "O190": [1.25, -1.09, -1.75], "N4": [-1.73, -0.15, 1.75], "N8": [1.37, -0.98, 1.84], "Ga22": [0.1, 0.32, 2.53], "O204": [-1.04, 2.45, -0.15], "O210": [-1.84, -2.0, -0.22], "O236": [1.01, 1.73, -2.0], "N9": [0.59, 2.08, 1.94], "Si209": [1.3, 0.29, -2.78], "Al176": [-1.54, 0.66, -2.97], "Al229": [-1.07, -3.5, 0.28], "O241": [-0.04, 0.08, -3.67], "O264": [2.85, -2.38, -0.02], "O239": [-3.79, -0.61, -0.13], "O186": [1.3, 3.67, -0.38], "O216": [-0.09, -2.83, -3.78], "O218": [-2.51, -0.47, -3.99], "Al178": [-1.4, -1.77, -4.57], "O219": [-2.48, -3.15, -4.43], "Al261": [-3.94, -3.42, -3.64], "Al222": [-0.23, -4.38, -4.84], "O185": [-1.13, -1.2, -6.37], "O248": [1.38, -5.19, -4.65], "O267": [0.08, -3.41, -6.36], "O263": [-1.71, 5.83, -4.15]}}, "higher_forms_without_the_electronic_search": {"r²SCAN": [{"eV_higher": 0.29, "net_spin_moment_mu_B": 0, "new_bonds_angstrom": {"Al177–O227": 1.79, "O191–Si205": 1.86, "O196–Al243": 1.89, "Al206–O249": 2.1, "O217–Al222": 2.12}, "broken_bonds_angstrom": {"N8–Al177": 3.4, "Al178–O241": 2.72, "O191–Al230": 2.31, "O219–Al222": 2.73, "Al220–O242": 2.74, "O227–Al243": 2.96, "Al246–O260": 2.81, "O274–Si275": 2.42}}]}}, {"charge": "+1", "formation_energy_eV": {"HSE06": 3.66, "HISS": 3.78, "r²SCAN": 4.42}, "in_HSE06": {"net_spin_moment_mu_B": 1, "atoms": [{"atom": "Si269", "bonds_angstrom": {"O180": 1.584, "O210": 1.628, "O239": 1.813, "N4": 1.82}, "bond_angles_degrees": [87.0, 97.1, 98.2, 104.6, 105.1, 147.2], "iao_charge": 1.57, "iao_charge_in_the_clean_stack": 1.7}, {"atom": "Al177", "bonds_angstrom": {"O264": 1.728, "O242": 1.767, "O190": 1.93, "N8": 1.977}, "bond_angles_degrees": [91.4, 92.1, 95.9, 100.2, 120.8, 158.7], "iao_charge": 1.1, "iao_charge_in_the_clean_stack": 1.27}, {"atom": "Al220", "bonds_angstrom": {"O204": 1.768, "O186": 1.786, "O242": 1.956, "N9": 1.969, "O236": 2.215}, "iao_charge": 1.14, "iao_charge_in_the_clean_stack": 1.25}], "distances_across_the_defect_angstrom": {"Al177–Al220": 2.87, "Si269–Al220": 3.28, "Si269–Al177": 3.5}, "largest_move_of_a_host_atom_angstrom": {"within 5 Å": 0.32, "beyond": 0.09}, "hirshfeld_spins": {"Al177": 0.19, "Si269": 0.17, "Al220": 0.16, "O180": 0.06}, "hyperfine_couplings_MHz": [{"atom": "Al177", "isotope": "Al-27", "isotropic": 155.6, "principal_values": [141.2, 142.4, 183.3]}, {"atom": "Al220", "isotope": "Al-27", "isotropic": 152.0, "principal_values": [140.5, 140.7, 174.8]}, {"atom": "Si269", "isotope": "Si-29", "isotropic": -61.9, "principal_values": [-80.0, -53.2, -52.3]}, {"atom": "O180", "isotope": "O-17", "isotropic": -50.1, "principal_values": [-67.1, -41.8, -41.5]}], "localised_orbitals": [{"eV": 1.82, "spin": "up", "filling": 1.0, "share_on_the_near_atoms": 0.87, "largest_shares": {"Al177": 0.18, "Al220": 0.15, "Si269": 0.14, "O180": 0.07}}, {"eV": 4.06, "spin": "down", "filling": 0.0, "share_on_the_near_atoms": 0.37, "largest_shares": {"Al177": 0.07, "Si269": 0.07, "Al220": 0.06, "N4": 0.03}}], "included_correction_for_periodic_images_eV": 0.13, "near_atoms_angstrom": {"Al177": [1.61, -0.85, 0.01], "Si269": [-1.86, -0.38, 0.03], "Al220": [0.57, 1.83, 0.03], "O180": [-1.67, 0.26, -1.4], "O242": [2.22, 0.8, -0.13], "O190": [1.21, -1.09, -1.86], "N4": [-1.72, -0.15, 1.83], "N8": [1.37, -0.97, 1.97], "Ga22": [0.09, 0.3, 2.58], "O204": [-1.11, 2.37, -0.13], "O210": [-1.74, -1.98, -0.19], "O236": [0.9, 1.64, -2.16], "N9": [0.58, 2.06, 1.98], "Si209": [1.25, 0.23, -2.91], "O264": [2.68, -2.21, 0.0], "Al176": [-1.59, 0.67, -3.05], "Al229": [-1.0, -3.49, 0.3], "O186": [1.29, 3.4, -0.42], "O239": [-3.66, -0.6, -0.06]}}, "change of HSE06's formation energy in a cell of twice the area, eV": -0.02, "higher_forms_without_the_electronic_search": {"r²SCAN": [{"eV_higher": 0.28, "net_spin_moment_mu_B": 1, "new_bonds_angstrom": {"N8–Al220": 1.94, "N8–Si269": 1.71}, "broken_bonds_angstrom": {"N8–Ga21": 3.61, "N8–Ga26": 3.77, "O239–Si269": 2.47}}]}}, {"charge": "0", "formation_energy_eV": {"HSE06": 5.49, "HISS": 5.97, "r²SCAN": 5.7}, "in_HSE06": {"net_spin_moment_mu_B": 0, "atoms": [{"atom": "Si269", "bonds_angstrom": {"O180": 1.612, "O210": 1.668, "N4": 1.907, "Al177": 2.664}, "bond_angles_degrees": [96.1, 97.7, 99.4, 105.5, 114.0, 135.1], "iao_charge": 1.19, "iao_charge_in_the_clean_stack": 1.7}, {"atom": "Al177", "bonds_angstrom": {"O264": 1.739, "O242": 1.78, "O190": 1.996, "N8": 2.007, "Si269": 2.664}, "iao_charge": 1.02, "iao_charge_in_the_clean_stack": 1.27}, {"atom": "Al220", "bonds_angstrom": {"O204": 1.763, "O186": 1.786, "O242": 1.895, "N9": 1.951}, "bond_angles_degrees": [94.7, 95.1, 96.9, 98.9, 99.7, 160.1], "iao_charge": 1.16, "iao_charge_in_the_clean_stack": 1.25}, {"atom": "O239", "bonds_angstrom": {"Si262": 1.579, "Al231": 1.749}, "bond_angles_degrees": [149.8], "iao_charge": -0.93, "iao_charge_in_the_clean_stack": -0.89}], "distances_across_the_defect_angstrom": {"Si269–Al177": 2.66, "Al177–Al220": 2.79, "Si269–Al220": 2.8}, "new_bonds_angstrom": {"Al177–Si269": 2.66}, "broken_bonds_angstrom": {"O239–Si269": 2.89}, "largest_move_of_a_host_atom_angstrom": {"within 5 Å": 0.5, "beyond": 0.11}, "localised_orbitals": [{"eV": 0.66, "spin": "both", "filling": 1.0, "share_on_the_near_atoms": 0.85, "largest_shares": {"Si269": 0.26, "Al177": 0.12, "O180": 0.1, "N8": 0.1}}], "included_correction_for_periodic_images_eV": 0.0, "near_atoms_angstrom": {"Si269": [-1.15, -0.36, 0.04], "Al177": [1.48, -0.8, 0.06], "Al220": [0.58, 1.84, 0.09], "O180": [-1.71, 0.19, -1.36], "O242": [2.17, 0.83, -0.09], "N4": [-1.64, -0.16, 1.87], "O190": [1.24, -1.06, -1.9], "O210": [-1.68, -1.94, -0.11], "O204": [-1.1, 2.33, -0.11], "N8": [1.4, -0.94, 2.06], "Ga22": [0.11, 0.32, 2.67], "O236": [0.92, 1.65, -2.2], "N9": [0.58, 2.08, 2.02], "Si209": [1.25, 0.24, -2.95], "O264": [2.56, -2.16, 0.03], "Al176": [-1.61, 0.63, -2.99], "Al229": [-0.99, -3.49, 0.31], "O186": [1.26, 3.41, -0.41], "O239": [-4.0, -0.73, -0.21], "Al231": [-3.57, -2.4, 0.07], "Si262": [-4.69, 0.6, 0.29]}}, "change of HSE06's formation energy in a cell of twice the area, eV": 0.01, "higher_forms_without_the_electronic_search": {"HSE06": [{"eV_higher": 0.09, "net_spin_moment_mu_B": 0, "new_bonds_angstrom": {"Al177–O210": 2.07, "Al220–Si269": 2.47}, "broken_bonds_angstrom": {"O210–Al231": 3.5, "O239–Si269": 2.99}}], "r²SCAN": [{"eV_higher": 0.06, "net_spin_moment_mu_B": 0, "new_bonds_angstrom": {"Al177–O210": 2.07, "Al220–Si269": 2.47}, "broken_bonds_angstrom": {"O210–Al231": 3.51, "O239–Si269": 2.99}}]}}], "charges_tried_and_not_held": {"r²SCAN": {"−1": "an electron lay in the stack's own empty states, wholly or in part"}}, "agreement_of_the_functionals": {"formation_energies_of_one_sign": "3 of 3"}, "run_times": ["r²SCAN relaxation in our DFT code, 17 runs (274 to 275 atoms): 103 to 1,264 s each on 16 vCPUs (AMD EPYC, AMD EPYC 9755, Intel Xeon).", "search of the defect's forms with the learned potential PET-MAD, 2 runs (274 atoms): 413 to 425 s each on 16 vCPUs (AMD EPYC).", "r²SCAN single point with a search for lower states in our DFT code, 4 runs (274 to 275 atoms): 134 to 571 s each on 16 vCPUs (AMD EPYC, Intel Xeon).", "r²SCAN rough single points on the proposed forms in our DFT code, 2 runs (274 atoms): 78 to 112 s each on 16 vCPUs (AMD EPYC, Intel Xeon).", "relaxations with a learned potential, and not DFT, 6 runs (274 atoms): 8 to 18 s each on one shared H100.", "HSE06 relaxation in our DFT code, 4 runs (274 to 275 atoms): 426 to 1,061 s each on 16 vCPUs (AMD EPYC, Intel Xeon).", "HSE06 single point with a search for lower states in our DFT code (275 atoms): 43 s on one H200.", "HSE06 relaxation in our DFT code (274 atoms): 425 s on 32 vCPUs (AMD EPYC).", "HSE06 single point with a search for lower states in our DFT code, 5 runs (274 atoms): 788 to 1,785 s each on 32 vCPUs (AMD EPYC, Intel Xeon).", "HISS single point with a search for lower states in our DFT code, 3 runs (274 atoms): 834 to 2,533 s each on 32 vCPUs (AMD EPYC, Intel Xeon).", "HISS single point with a search for lower states in our DFT code (275 atoms): 75 s on one H100.", "TASK single point with a search for lower states in our DFT code, 4 runs (274 to 275 atoms): 131 to 395 s each on 16 vCPUs (AMD EPYC, Intel Xeon).", "HSE06 relaxation in our DFT code (550 atoms): 34 s on one H200.", "HSE06 relaxation in our DFT code, 3 runs (549 atoms): 53 to 95 s each on one H100."]}